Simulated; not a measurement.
{"formula": "Cu2CdGeSeS3", "space_group": "Cm", "property": "surface energy and band edges", "of": {"face": "(2 0 -1)", "terminations": ["CdGeS2, with S at 1.81 Å beneath it as cut", "Se, with 2 Cu at 0.19 Å beneath it as cut"]}, "method": {"name": "r²SCAN on a slab", "program": "dft"}, "notes": ["The cut breaks 4.8 Cu–S (2.30 Å), 2.4 Cd–S (2.55 Å) and 2.4 Ge–Se (2.37 Å) bonds per nm², for the two new faces together.", "The slab's two sides differ, so its energy and stress are their means, and any pair of numbers is in the order of the terminations.", "The slab is bare and stoichiometric. A learned potential (PET-OMat) chose its cut.", "The remaining notes are on the crystal's structure and ground state.", "r²SCAN puts Cu's and Ag's filled d levels too high, so such a compound's gap is typically 0.6 to 1.1 eV too narrow, and can close."], "caution": "Some of these results are doubtful; see the notes after them.", "values": {"mean_surface_energy_J_per_m2": null, "ionisation_energy_eV": null, "electron_affinity_eV": null}, "structure": {"cell": {"a": 7.872, "b": 7.862, "c": 6.581, "beta": 126.17}, "sites": [["Cu", "4b", 0, 0.2353, 0], ["Cd", "2a", 0.4909, 0, 0.4775], ["Ge", "2a", 0.9838, 0, 0.4829], ["Se", "2a", 0.3571, 0, 0.762], ["S", "2a", 0.8914, 0, 0.7488], ["S", "4b", 0.3561, 0.2743, 0.2184]], "relaxed_in": "r²SCAN", "starting_structure": "a calculated one from the Open Quantum Materials Database", "slab": {"atoms": 40, "thickness_A": 19.7, "surface_cell": {"a": 6.61, "b": 6.61, "gamma": 107.0}}}, "ground_state": {"method": "r²SCAN", "program": "dft", "energy_above_hull_meV_per_atom": 14, "magnetic_order": "none"}, "notes_on_the_results": {"notes": ["As cut, the slab has an electric field inside, from a polar cut or from charge that passes between its sides, and it wasn't relaxed. Another termination of this face needn't have one. Such a field tilts a slab's levels, and makes its energy depend on its thickness. So its figures are unreliable, and none is given as a value."], "on_the_method": {"known_error": "None applies, since it gives no value."}}, "run_times": {"this_property": ["The learned potential PET-OMat, first guess at the structure, which DFT may not use (8 atoms): 10 s on 4 vCPUs (Intel Xeon).", "The learned potential PET-OMat, screening and relaxations of candidate slabs, 5 runs (at most 128 atoms): from 38 s (1 face) to 5.0 min (13 faces) on 16 vCPUs, summing to 9.0 min.", "r²SCAN single point, 31 runs: from 17 s (32 atoms, 6 k-points, cell with vacuum) to 6.4 min (96 atoms, 30 k-points, cell with vacuum) on 16 vCPUs (AMD EPYC), summing to 58 min.", "r²SCAN single point, 6 runs: from 25 s (8 atoms, 252 k-points) to 41 s (24 atoms, 9 k-points, cell with vacuum) on 4 vCPUs (AMD EPYC), summing to 3.2 min.", "r²SCAN relaxation in a fixed cell, 7 runs (cell with vacuum): from 43 s (24 atoms, 16 k-points, 5 steps) to 8.0 min (80 atoms, 20 k-points, 7 steps) on 16 vCPUs (AMD EPYC), summing to 16 min.", "HSE06 single point with band energies (8 atoms, 100 k-points, bands at 2 k-points): 36 s on 16 vCPUs (AMD EPYC).", "r²SCAN single point with band energies, 2 runs (8 atoms, bands at 1 k-point): 14 s (100 k-points) and 16 s (128 k-points) on 4 vCPUs (AMD EPYC).", "r²SCAN single point with band energies, 2 runs (cell with vacuum): 89 s (40 atoms, 25 k-points, bands at 20 k-points) and 2.2 min (48 atoms, 18 k-points, bands at 22 k-points) on 16 vCPUs (AMD EPYC).", "HSE06 single point, 3 runs (cell with vacuum): from 7.1 min (24 atoms, 9 k-points) to 94 min (48 atoms, 6 k-points) on 16 vCPUs (AMD EPYC), summing to 1.9 h.", "Together these used 54 vCPU-hours.", "These runs were for 9 cuts of its faces together."]}}